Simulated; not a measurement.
{"formula": "RbRuF6", "space_group": "R-3m", "property": "quasiparticle band gap", "method": {"name": "G₀W₀ from r²SCAN, without phonons or spin–orbit coupling", "program": "VASP 6.6.1", "known_error": "We have no test on such magnets, and in our tests on 16 magnetic insulators of 3d metals, G₀W₀ from r²SCAN missed the measured gap, mostly an optical one, by 0.35 eV on average and by 1.1 at worst, and was usually too narrow."}, "notes": ["Whether the gap is direct is judged in the zone of the magnetic cell, which is twice as large as the crystal's primitive cell and folds its bands.", "Spin–orbit coupling on Ru could move the gap by tenths of an eV or more, either way.", "Excitations within a partly filled d shell can absorb light far below this gap.", "VASP gives the quasiparticle levels, in the ground state's magnetic order, and our own scripts extrapolate them in k-points and basis and interpolate them between k-points.", "The remaining notes are on the crystal's structure and ground state.", "r²SCAN can choose the wrong magnetic order, or give one to a crystal that really has none."], "caution": "Some of these results are doubtful; see the notes after them.", "structure": {"cell": {"a": 7.708, "c": 7.566}, "sites": [["Rb", "3a", 0, 0, 0], ["Ru", "3b", 0, 0, 0.5], ["F", "18h", 0.113, 0.887, 0.6456]], "relaxed_in": "r²SCAN", "starting_structure": "a calculated one from the Materials Project"}, "values": {"band_gap_eV": 5.41, "gap_type": "direct, or nearly so", "least_direct_gap_eV": 5.41, "numerical_error_eV": 0.17, "band_gap_with_spin_orbit_eV": null, "band_gap_in_r²SCAN_eV": 2.28, "quasiparticle_weight_at_valence_top": 0.76, "quasiparticle_weight_at_conduction_bottom": 0.77}, "ground_state": {"method": "r²SCAN", "program": "our DFT code", "energy_above_hull_meV_per_atom": 0, "band_gap_eV": 2.28, "magnetic_order": "antiferromagnetic"}, "notes_on_the_results": {"notes": ["Other k-points, in another valley or along a flat band, lie so near an edge in energy that whether the gap is direct is too close to tell.", "By their charge within the atoms' spheres, the states at the top are 48% Ru d and 42% F p, and those at the bottom 66% Ru d and 24% F p. In these runs r²SCAN's own gap is 2.28 eV. The electrons' permittivity ε∞, in the RPA on r²SCAN's orbitals, is 2.2 on the finest mesh. The quasiparticles' weights Z are 0.76 at the top and 0.77 at the bottom.", "Convergence: meshes of 4 and 8 k-points, with the screening and the empty bands cut off at 100 eV, put the two edge states 5.62 eV apart. Extrapolating the mesh changes that by 0.00 eV, and extrapolating the basis by −0.21 eV. These steps are numerical, and only their sum is G₀W₀'s gap. The basis's effect was found on a coarse mesh, in the chemical cell with parallel spins, with cutoffs of up to 400 eV, and carried to these states by a fit on their orbitals. The gap's numerical error is about ±0.17 eV, mostly from the basis.", "With spin–orbit coupling and the spins along c, the gap is 5.30 eV. The shifts are those of like states in self-consistent r²SCAN+U, at the edges' k-points and others near them in energy. That run has a U of 4 eV, starts from the collinear filling of the d orbitals, and tries no other. These values with the coupling are unsure, since on Ru the coupling may be strong enough to reorder a shell or to bring another level to the gap, which such shifts would miss.", "The remaining notes are on the crystal's structure and ground state.", "The ground state leaves out spin–orbit coupling, which is strong on Ru, and can change or remove the moments, and with them the order and any gap."]}, "run_times": {"this_property": ["VASP, G₀W₀@r²SCAN quasiparticle energies with their ground state, 4 runs (spin-polarised): from 65 s (8 atoms, 4 k-points, 336 bands, 100 eV screening cutoff) to 8.4 min (16 atoms, 2×2×2 k-mesh, 656 bands, 100 eV screening cutoff) on 16 vCPUs (AMD EPYC), summing to 19 min.", "VASP, G₀W₀@r²SCAN quasiparticle energies with their ground state (8 atoms, 4 k-points, 2,400 bands, 400 eV screening cutoff, spin-polarised): 27 min on 32 vCPUs (AMD EPYC).", "VASP, r²SCAN+U band energies with and without spin–orbit coupling, including ground states in r²SCAN and r²SCAN+U (16 atoms, 1 k-point, spin-polarised): 6.7 min on 16 vCPUs (AMD EPYC).", "Together these used 22 vCPU-hours."]}}